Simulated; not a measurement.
{"formula": "FeO(OH)", "space_group": "Cmc2_1", "property": "relaxed structure and formation energy", "method": {"name": "r²SCAN+U+rVV10 (U = 2.5 eV on Fe)", "program": "dft", "known_error": "On oxides and halides with a U in our tests, it missed measured formation enthalpies by 0.03 eV per atom and volumes by 2% on average. Its competing phases and elements may have used any of our builds. Put on one zero, their energies agreed within 0.13 meV per atom in nine of ten, but about one magnetic run in fifty ended in another state."}, "notes": ["The hull is built from a list of measured and predicted phases of these elements, in the same method. Most of those were relaxed by a learned potential and then loosely by DFT, which in a few left the potential's cell as it was.", "The energies of the metals with a U, and of O₂, F₂ and Cl₂, each have a shift that is fitted to measured formation enthalpies.", "The formation energy leaves out zero-point energy, which matters with so much hydrogen.", "A label such as O1 counts that element's sites, in the structure's order.", "The formation energy is relative to Fe's fitted energy, O₂'s fitted energy and H₂ molecules.", "A real form can lie above another if it is made at high pressure or temperature. DFT can also misrank two forms, as r²SCAN puts rutile above anatase, and hcp Co above bcc.", "Its gap is called direct or indirect in the zone of the magnetic cell, which is twice as large as the crystal's primitive cell and folds its bands.", "In our tests on oxides, the gap in r²SCAN with a U missed measured ones by 0.5 eV on average, and was about as often too wide as too narrow.", "r²SCAN+U+rVV10 can choose the wrong magnetic order, or give one to a crystal that really has none."], "caution": "Some of these results are doubtful; see the notes after them.", "structure": {"cell": {"a": 3.063, "b": 12.39, "c": 3.882}, "sites": [["Fe", "4a", 0, 0.1765, 0], ["O", "4a", 0, 0.2093, 0.4994], ["O", "4a", 0, 0.429, 0.5034], ["H", "4a", 0, 0.4821, 0.3098]], "relaxed_in": "r²SCAN+U+rVV10 (U = 2.5 eV on Fe)", "before_relaxation": {"source": "a measured one from the Crystallography Open Database", "space_group": "Cmc2_1", "cell": {"a": 3.07, "b": 12.53, "c": 3.876}, "sites": [["Fe", "4a", 0, 0.186, 0], ["O", "4a", 0, 0.2148, 0.4574], ["O", "4a", 0, 0.4262, 0.4598], ["H", "4a", 0, 0.4814, 0.365]]}}, "values": {"formation_energy_eV_per_atom": -1.463, "energy_above_hull_meV_per_atom": 31, "band_gap_eV": 2.3, "gap_is_direct": false, "least_direct_gap_eV": 2.35, "density_g_per_cm3": 4.01, "volume_Å3_per_atom": 9.21, "magnetic_order": "antiferromagnetic", "kind_of_order_is_decided_in_this_method": true, "net_moment_μB_per_formula_unit": 0.0, "dimensions_of_bonding": 2, "is_polar": true, "nearest_neighbours_Å": {"O–H": 1.0, "Fe–O": 1.98}, "neighbours": {"Fe": "6 O at 1.98 to 2.09 Å [FeO₆ octahedron, angles 82 to 99°]", "O1": "4 Fe (1 at 1.98, 1 at 1.99 and 2 at 2.09 Å)", "O2": "1 H at 1.00 Å and 2 Fe at 2.01 Å (Fe–O–Fe 99°)", "H": "1 O at 1.00 Å, facing 1 O at 1.62 Å (O–H···O 178°)"}, "shortest_distances_of_other_pairs_Å": {"Fe–Fe": 3.06}, "lowest_mixture_of_other_formulas": [{"formula": "Fe2O3", "space_group": "R-3c", "share_of_atoms": 0.625, "formation_energy_eV_per_atom": -1.715, "structure_is_from": "the Materials Project"}, {"formula": "H2O", "space_group": "R-3", "share_of_atoms": 0.375, "formation_energy_eV_per_atom": -1.085, "structure_is_from": "the Materials Project"}], "energy_above_that_mixture_meV_per_atom": 16}, "measured": ["Measured at an unlisted temperature: a = 3.070 Å, b = 12.530 Å and c = 3.876 Å (Acta Chemica Scandinavica A 36, 303, 1982; COD 9017382). The relaxed volume is 1.2% smaller. In the measured cell, the relaxed fractional coordinates put every atom but H within 0.17 Å of its measured place, and every H within 0.33 Å. A measured place of H is often rough, above all where it was found with X-rays, which hardly see H and put it too near the atom that it is bonded to.", "The measured enthalpy of formation is −1.424 eV per atom, at 298 K, by acid-solution calorimetry, taken here to be of the form with space group Cmc2_1 (Majzlan et al., American Mineralogist, 2003).", "The measured magnetic order is antiferromagnetic (quoted by Baabu et al., Materials, 2022).", "The measured standard entropy is 16.27 J/(K·mol of atoms), at standard temperature, from the subambient heat capacity (Majzlan et al., American Mineralogist, 2003).", "The measured hyperfine field of its Fe atoms is about 46 T, the upper limit of a distribution of fields, at 4.2 K, by Mössbauer spectroscopy, on powders (Murad and Schwertmann, Mineralogical Magazine, 1984).", "The measured isomer shift of its Fe atoms is 0.367 mm/s, against α-iron, at 294 K, by Mössbauer spectroscopy, on a powder (Murad and Schwertmann, Mineralogical Magazine, 1984).", "The measured quadrupole splitting of its Fe atoms is 0.527 mm/s, at 294 K, by Mössbauer spectroscopy, on a powder (Murad and Schwertmann, Mineralogical Magazine, 1984).", "A measured enthalpy of formation is usually for about 298 K, and from the elements in their standard states. It includes zero-point motion and the heat that the compound and its elements take up from 0 K, which a calculated formation energy leaves out.", "A measured gap includes the effects of vibrations and of spin–orbit coupling, which usually narrow it, and an optical one is lower again by the exciton's binding. Where the gap is indirect, a value that isn't said to be direct or indirect may be the lowest direct gap.", "A real order can be non-collinear, or repeat over a longer distance than any of the few arrangements that are calculated.", "Measured: density 3.961 g/cm³ (lepidocrocite, X-ray).", "Measured: density 3.96 g/cm³ (lepidocrocite, γ, calculated from X-ray cell).", "Measured: formation enthalpy -549.6 kJ/mol (at 298 K, by acid-solution calorimetry).", "Measured: volume 9.31 Å³/atom (diffraction)."], "notes_on_the_results": {"notes": ["DFT reaches this structure both by itself and after a learned potential has taken the relaxation's first steps. No distortion of lower symmetry was looked for, except any that an order of spins or orbitals brings, so the crystal may be unstable against one.", "An atom of Fe has a shortest bond of 1.98 Å, against 1.81 in the starting structure. So it may have ended in a higher spin state than the real crystal's, and then the structure, moments and gap aren't the real one's.", "Through its 6 O, Fe shares edges with 6 Fe, and corners with 2 Fe (Fe–O–Fe 156°).", "The strongest bonds, judged by their lengths, form layers, and the shortest contact between those is O–H at 1.62 Å. Between atoms other than H it is O–O at 2.62 Å.", "The crystal lies 31 meV per atom above another structure of this formula, a measured one (COD 2211652) in space group Pnma. That structure has a formation energy of −1.494 eV per atom and 8.6 Å³ per atom, and is listed with 16 atoms in its primitive cell. On its own mesh of k-points, that structure's gap is 2.3 eV in r²SCAN+U+rVV10 (a full calculation may find another magnetic order, and a gap that differs by about 1 eV).", "The relaxed crystal is itself among the listed phases, one from the Materials Project, and the Materials Project or the COD lists a sample in its space group.", "Occupations of the d shells' natural orbitals, out of 1 for each spin, with U = 2.5 eV on Fe: Fe, majority 1.00 × 3, 0.99 × 2 and minority 0.28, 0.25, 0.10, 0.08, 0.06."]}, "run_times": {"relaxation_and_ground_state": ["r²SCAN+U+rVV10 single point, 19 runs: from 7 s (8 atoms, 120 k-points, light settings) to 19 s (8 atoms, 120 k-points, spin-polarised) on 4 vCPUs (AMD EPYC), summing to 3.6 min.", "r²SCAN+U+rVV10 single point, 5 runs (spin-polarised, light settings): from 5 s (16 atoms, 81 k-points) to 16 s (32 atoms, 80 k-points) on 16 vCPUs (AMD EPYC), summing to 41 s.", "r²SCAN+U+rVV10 relaxation, 2 runs (8 atoms, spin-polarised, 8 steps): 18 s (120 k-points) and 19 s (80 k-points) on 4 vCPUs (AMD EPYC).", "r²SCAN+U+rVV10 relaxation, 5 runs (spin-polarised): from 9 s (8 atoms, 480 k-points, 2 steps) to 48 s (8 atoms, 480 k-points, 13 steps) on 16 vCPUs (AMD EPYC), summing to 97 s.", "r²SCAN+U+rVV10 search for the lowest filling of the orbitals (8 atoms, 36 k-points, spin-polarised, light settings): 16 s on 4 vCPUs (AMD EPYC).", "r²SCAN+U+rVV10 single point with band energies, 2 runs (16 atoms, 270 k-points, spin-polarised): 14 s (bands at 11 k-points) and 27 s (bands at 141 k-points) on 16 vCPUs (AMD EPYC).", "Together these used 66 vCPU-minutes."]}}